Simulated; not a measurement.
{"formula": "V3Ni12Ga", "space_group": "P4/mmm", "property": "relaxed structure and formation energy", "method": {"name": "r²SCAN", "program": "dft", "known_error": "On magnetic metals in our tests, it missed measured formation enthalpies by 0.08 eV per atom and volumes by 2% on average. Its competing phases and elements may have used any of our builds. Put on one zero, their energies agreed within 0.13 meV per atom in nine of ten, but about one magnetic run in fifty ended in another state."}, "notes": ["A learned potential took the relaxation's first steps, and DFT finished it. No distortion of lower symmetry was looked for, except any that an order of spins or orbitals brings, so the crystal may be unstable against one.", "The hull is built from a list of measured and predicted phases of these elements, in the same method. Most of those were relaxed by a learned potential and then loosely by DFT, which in a few left the potential's cell as it was.", "In our tests the cohesive energies of 22 transition metals missed by 0.4 eV per atom on average, and a compound carries its elements' errors in proportion.", "The states at the Fermi level are averaged over about 0.1 eV.", "A label such as V1 counts that element's sites, in the structure's order.", "The formation energy is relative to bcc V, ferromagnetic fcc Ni and α-Ga.", "Our list of phases has no other structure of this formula, so none was compared.", "r²SCAN can give a metal moments that are too large, or that the real one lacks, and can choose the wrong order."], "values": {"formation_energy_eV_per_atom": -0.217, "energy_above_hull_meV_per_atom": 34, "cohesive_energy_eV_per_atom": 4.76, "band_gap_eV": 0.0, "states_at_fermi_level_per_eV_per_atom": 0.78, "unenhanced_sommerfeld_coefficient_mJ_per_K2_per_mol_of_atoms": 1.84, "density_g_per_cm3": 8.79, "volume_Å3_per_atom": 10.95, "magnetic_order": "antiferromagnetic", "kind_of_order_is_decided_in_this_method": true, "net_moment_μB_per_formula_unit": 0.0, "dimensions_of_bonding": 3, "is_polar": false, "nearest_neighbours_Å": {"V–Ni": 2.44, "Ni–Ni": 2.47, "Ni–Ga": 2.49}, "neighbours": {"V1 and V2": "12 Ni at 2.44 to 2.51 Å [cuboctahedron]", "Ni1, Ni3 and Ni4": "4 V at 2.49 to 2.51 Å and 8 Ni at 2.47 to 2.50 Å [cuboctahedron]", "Ni2": "4 Ga at 2.49 Å and 8 Ni at 2.52 Å [cuboctahedron]", "Ni5": "2 V at 2.44 Å, 8 Ni (2 at 2.47, 4 at 2.49 and 2 at 2.52 Å) and 2 Ga at 2.52 Å [cuboctahedron]", "Ga": "12 Ni (4 at 2.49 and 8 at 2.52 Å) [cuboctahedron]"}, "shortest_distances_of_other_pairs_Å": {"V–Ga": 3.5, "V–V": 3.52, "Ga–Ga": 3.52}, "lowest_mixture_of_other_formulas": [{"formula": "VNi3", "space_group": "I4/mmm", "share_of_atoms": 0.5, "formation_energy_eV_per_atom": -0.223, "structure_is_from": "the Materials Project"}, {"formula": "VNi6Ga", "space_group": "P4/mmm", "share_of_atoms": 0.5, "formation_energy_eV_per_atom": -0.279, "structure_is_from": "the Materials Project"}], "energy_above_that_mixture_meV_per_atom": 34}, "structure": {"cell": {"a": 3.524, "c": 14.108}, "sites": [["V", "1a", 0, 0, 0], ["V", "2g", 0, 0, 0.2523], ["Ni", "1c", 0.5, 0.5, 0], ["Ni", "1d", 0.5, 0.5, 0.5], ["Ni", "2h", 0.5, 0.5, 0.2491], ["Ni", "4i", 0, 0.5, 0.1257], ["Ni", "4i", 0, 0.5, 0.372], ["Ga", "1b", 0, 0, 0.5]], "relaxed_in": "r²SCAN", "before_relaxation": {"source": "a calculated one from the Alexandria database", "space_group": "P4/mmm", "cell": {"a": 3.564, "c": 14.268}, "sites": [["V", "1a", 0, 0, 0], ["V", "2g", 0, 0, 0.252], ["Ni", "1c", 0.5, 0.5, 0], ["Ni", "1d", 0.5, 0.5, 0.5], ["Ni", "2h", 0.5, 0.5, 0.2483], ["Ni", "4i", 0, 0.5, 0.1247], ["Ni", "4i", 0, 0.5, 0.3712], ["Ga", "1b", 0, 0, 0.5]]}}, "run_times": {"relaxation_and_ground_state": ["The learned potential PET-OMat, first guess at the structure, which DFT may not use (16 atoms): 8 s on 4 vCPUs (Intel Xeon).", "r²SCAN single point, 5 runs (16 atoms): from 17 s (256 k-points, light settings) to 80 s (256 k-points, spin-polarised, light settings) on 4 vCPUs (Intel Xeon), summing to 2.9 min.", "r²SCAN single point, 7 runs (spin-polarised): from 23 s (32 atoms, 128 k-points, light settings) to 81 s (32 atoms, 588 k-points) on 16 vCPUs, summing to 4.7 min.", "r²SCAN relaxation (16 atoms, 256 k-points, spin-polarised, 5 steps): 32 s on 16 vCPUs (AMD EPYC).", "r²SCAN single point, 4 runs (32 atoms, 128 k-points, spin-polarised, light settings): 12 to 15 min each on 16 vCPUs (Intel Xeon), summing to 53 min.", "r²SCAN single point with band energies (32 atoms, 588 k-points, bands at 85 k-points, spin-polarised): 5.7 min on 16 vCPUs (Intel Xeon).", "Together these used 17 vCPU-hours."]}}